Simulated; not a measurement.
{"formula": "ScHf2N2", "space_group": "Immm", "property": "relaxed structure and formation energy", "method": {"name": "r²SCAN", "program": "dft", "known_error": "On compounds other than oxides and halides in our tests, it missed measured formation enthalpies by 0.06 eV per atom and volumes by 1.6% on average. Its competing phases and elements may have used any of our builds. Put on one zero, their energies agreed within 0.13 meV per atom in nine of ten, but about one magnetic run in fifty ended in another state."}, "notes": ["A learned potential took the relaxation's first steps, and DFT finished it. No distortion of lower symmetry was looked for, except any that an order of spins or orbitals brings, so the crystal may be unstable against one.", "The values with spin–orbit coupling rest on a further run, with no atom moved. All the others leave it out.", "The hull is built from a list of measured and predicted phases of these elements, in the same method. Most of those were relaxed by a learned potential and then loosely by DFT, which in a few left the potential's cell as it was.", "In our tests the cohesive energies of 22 transition metals missed by 0.4 eV per atom on average, and a compound carries its elements' errors in proportion.", "The states at the Fermi level are averaged over about 0.1 eV.", "The formation energy is relative to hcp Sc (ferromagnetic in r²SCAN, unlike the real metal; the moments lower that metal by about 40 meV per Sc atom), hcp Hf and N₂ molecules.", "Our list of phases has no other structure of this formula, so none was compared."], "values": {"formation_energy_eV_per_atom": -1.59, "energy_above_hull_meV_per_atom": 128, "cohesive_energy_eV_per_atom": 6.86, "band_gap_eV": 0.0, "states_at_fermi_level_per_eV_per_atom": 0.46, "unenhanced_sommerfeld_coefficient_mJ_per_K2_per_mol_of_atoms": 1.08, "density_g_per_cm3": 10.17, "volume_Å3_per_atom": 14.04, "magnetic_order": "none", "formation_energy_with_spin_orbit_eV_per_atom": -1.59, "band_gap_with_spin_orbit_eV": 0.0, "states_at_fermi_level_with_spin_orbit_per_eV_per_atom": 0.47, "dimensions_of_bonding": 3, "is_polar": false, "nearest_neighbours_Å": {"Hf–N": 2.21, "Sc–N": 2.3}, "neighbours": {"Sc": "4 N at 2.30 Å, 10 Hf (2 at 3.12 and 8 at 3.26 Å) and 2 Sc at 3.25 Å", "Hf": "4 N (2 at 2.21 and 2 at 2.22 Å), 7 Hf (4 at 3.07, 2 at 3.25 and 1 at 3.50 Å) and 5 Sc (1 at 3.12 and 4 at 3.26 Å)", "N": "4 Hf (2 at 2.21 and 2 at 2.22 Å) and 2 Sc at 2.30 Å"}, "lowest_mixture_of_other_formulas": [{"formula": "Hf3N", "space_group": "P6_322", "share_of_atoms": 0.4, "formation_energy_eV_per_atom": -1.051, "structure_is_from": "Alexandria"}, {"formula": "Sc5Hf3N8", "space_group": "R-3m", "share_of_atoms": 0.4, "formation_energy_eV_per_atom": -2.153, "structure_is_from": "Alexandria"}, {"formula": "Sc3HfN4", "space_group": "Cmmm", "share_of_atoms": 0.2, "formation_energy_eV_per_atom": -2.183, "structure_is_from": "Alexandria"}], "energy_above_that_mixture_meV_per_atom": 128}, "structure": {"cell": {"a": 3.246, "b": 4.443, "c": 9.736}, "sites": [["Sc", "2a", 0, 0, 0], ["Hf", "4i", 0, 0, 0.3205], ["N", "4j", 0.5, 0, 0.1667]], "relaxed_in": "r²SCAN", "before_relaxation": {"source": "a calculated one from the Alexandria database", "space_group": "Immm", "cell": {"a": 3.27, "b": 4.466, "c": 9.723}, "sites": [["Sc", "2a", 0, 0, 0], ["Hf", "4i", 0, 0, 0.32], ["N", "4j", 0.5, 0, 0.1677]]}}, "notes_on_the_results": {"notes": ["Through its 4 N, Sc shares edges with 2 Sc and 2 Hf, and corners with 12 Hf. Through its 4 N, Hf shares edges with 1 Sc and 4 Hf, and corners with 6 Sc and 4 Hf (Hf–N–Hf 95 to 174°).", "No lower state came from starting with parallel spins."]}, "run_times": {"relaxation_and_ground_state": ["The learned potential PET-MAD, first guess at the structure, which DFT may not use (5 atoms): 14 s on 4 vCPUs (Intel Xeon).", "r²SCAN single point, 5 runs (5 atoms): from 7 s (480 k-points, spin-polarised, light settings) to 16 s (1,280 k-points) on 4 vCPUs, summing to 50 s.", "r²SCAN relaxation, 2 runs (5 atoms, 5 steps): 19 s (540 k-points) and 30 s (1,280 k-points) on 4 vCPUs (Intel Xeon Platinum 8259CL).", "r²SCAN single point with band energies (5 atoms, 576 k-points, bands at 478 k-points): 20 s on 4 vCPUs (Intel Xeon 6975P-C).", "r²SCAN single point with density of states (5 atoms, 243 k-points, 1,944-point k-mesh for the density of states): 34 s on 4 vCPUs (AMD EPYC 7R43).", "r²SCAN+SOC single point with density of states (5 atoms, 243 k-points, 1,944-point k-mesh for the density of states): 22 s on 4 vCPUs (AMD EPYC 9R45).", "Together these used 13 vCPU-minutes."]}}